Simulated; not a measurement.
{"formula": "Nb2WSi6", "space_group": "C222", "property": "relaxed structure and formation energy", "method": {"name": "r²SCAN", "program": "dft", "known_error": "On alloys and other crystals with few anions or none in our tests, it missed measured formation enthalpies by 0.05 eV per atom and volumes by 1.5% on average. Its competing phases and elements may have used any of our builds. Put on one zero, their energies agreed within 0.13 meV per atom in nine of ten, but about one magnetic run in fifty ended in another state."}, "notes": ["A learned potential took the relaxation's first steps, and DFT finished it. No distortion of lower symmetry was looked for, except any that an order of spins or orbitals brings, so the crystal may be unstable against one.", "The values with spin–orbit coupling rest on a further run, with no atom moved. All the others leave it out.", "The hull is built from a list of measured and predicted phases of these elements, in the same method. Most of those were relaxed by a learned potential and then loosely by DFT, which in a few left the potential's cell as it was.", "In our tests the cohesive energies of 22 transition metals missed by 0.4 eV per atom on average, and a compound carries its elements' errors in proportion.", "The states at the Fermi level are averaged over about 0.1 eV.", "A label such as Si1 counts that element's sites, in the structure's order.", "The formation energy is relative to bcc Nb, bcc W and diamond Si.", "Our list of phases has no other structure of this formula, so none was compared."], "structure": {"cell": {"a": 4.718, "b": 8.244, "c": 6.534}, "sites": [["Nb", "4k", 0.25, 0.25, 0.6668], ["W", "2a", 0, 0, 0], ["Si", "4g", 0, 0.3396, 0], ["Si", "8l", 0.2395, 0.4215, 0.3315]], "relaxed_in": "r²SCAN", "before_relaxation": {"source": "a calculated one from the Alexandria database", "space_group": "C222", "cell": {"a": 4.746, "b": 8.283, "c": 6.574}, "sites": [["Nb", "4k", 0.25, 0.25, 0.667], ["W", "2a", 0, 0, 0], ["Si", "4g", 0, 0.3394, 0], ["Si", "8l", 0.24, 0.4209, 0.3315]]}}, "values": {"formation_energy_eV_per_atom": -0.439, "energy_above_hull_meV_per_atom": 22, "cohesive_energy_eV_per_atom": 5.87, "band_gap_eV": 0.0, "states_at_fermi_level_per_eV_per_atom": 0.28, "unenhanced_sommerfeld_coefficient_mJ_per_K2_per_mol_of_atoms": 0.66, "density_g_per_cm3": 7.03, "volume_Å3_per_atom": 14.12, "magnetic_order": "none", "formation_energy_with_spin_orbit_eV_per_atom": -0.431, "band_gap_with_spin_orbit_eV": 0.0, "states_at_fermi_level_with_spin_orbit_per_eV_per_atom": 0.28, "dimensions_of_bonding": 3, "is_polar": false, "nearest_neighbours_Å": {"Si–Si": 2.53, "W–Si": 2.57, "Nb–Si": 2.58}, "neighbours": {"Nb": "10 Si at 2.58 to 2.79 Å, 2 Nb at 3.21 Å and 2 W at 3.22 Å", "W": "10 Si (4 at 2.57, 4 at 2.70 and 2 at 2.80 Å) and 4 Nb at 3.22 Å", "Si1": "5 Si (2 at 2.53, 1 at 2.65 and 2 at 2.78 Å), 2 Nb at 2.58 Å and 3 W (2 at 2.70 and 1 at 2.80 Å)", "Si2": "5 Si at 2.53 to 2.83 Å, 1 W at 2.57 Å and 4 Nb (1 at 2.61, 2 at 2.71 and 1 at 2.79 Å)"}, "lowest_mixture_of_other_formulas": [{"formula": "NbSi2", "space_group": "P6_422", "share_of_atoms": 0.667, "formation_energy_eV_per_atom": -0.535, "structure_is_from": "the Materials Project"}, {"formula": "WSi2", "space_group": "I4/mmm", "share_of_atoms": 0.333, "formation_energy_eV_per_atom": -0.312, "structure_is_from": "the Materials Project"}], "energy_above_that_mixture_meV_per_atom": 22}, "notes_on_the_results": {"notes": ["The relaxed crystal is itself among the listed phases, one from Alexandria.", "No lower state came from starting with parallel or opposed spins.", "Its electrons could fill whole bands, but these overlap the next by at least 0.79 eV."]}, "run_times": {"relaxation_and_ground_state": ["The learned potential PET-MAD, first guess at the structure, which DFT may not use (9 atoms): 12 s on 4 vCPUs (AMD EPYC).", "r²SCAN single point, 7 runs (9 atoms): from 9 s (240 k-points, light settings) to 20 s (756 k-points) on 4 vCPUs (AMD EPYC), summing to 1.9 min.", "r²SCAN single point, 4 runs (18 atoms, 120 k-points, spin-polarised, light settings): 11 to 12 s each on 16 vCPUs (AMD EPYC), summing to 45 s.", "r²SCAN relaxation (9 atoms, 320 k-points, 6 steps): 9 s on 16 vCPUs (AMD EPYC).", "r²SCAN single point with band energies (9 atoms, 400 k-points, bands at 301 k-points): 10 s on 16 vCPUs (AMD EPYC).", "r²SCAN single point with density of states (9 atoms, 180 k-points, 1,440-point k-mesh for the density of states): 9 s on 16 vCPUs (AMD EPYC).", "r²SCAN+SOC single point with density of states (9 atoms, 180 k-points, 1,440-point k-mesh for the density of states): 28 s on 16 vCPUs (AMD EPYC).", "Together these used 35 vCPU-minutes."]}}